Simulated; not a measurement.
{"material": "A free film of antipolar orthorhombic (Pbca) Hf0.5Zr0.5O2 with (100) faces, 6 layers of cations thick, at its crystal's own lattice, with 1 × (3 O replaced by 2 N) on each face of the cell", "series": ["A free film of antipolar orthorhombic (Pbca) Hf0.5Zr0.5O2 with (100) faces, 6 layers of cations thick, at its crystal's own lattice, with both faces ended alike. What changes is the ending.", "A free film of Hf0.5Zr0.5O2 with faces that come from the fluorite cube's {100}, 6 layers of cations thick, at its crystal's own lattice, with 1 × (3 O replaced by 2 N) on each face of the cell. What changes is the phase and its face.", "A free film of a compound in the phase antipolar orthorhombic (Pbca) with (100) faces, 6 layers of cations thick, at its crystal's own lattice, with 1 × (3 O replaced by 2 N) on each face of the cell. What changes is the compound."], "method": "Plane-wave PAW DFT in VASP 6.6.1, with static nuclei and a 600 eV cutoff, on a neutral periodic film of Zr6Hf6O18N4 with 14 Å of vacuum and a dipole correction. It was cut from the crystal's r²SCAN+rVV10 structure (indexed on a cell of 10.023, 5.238 and 5.063 Å at 90.0°, 90.0° and 90.0°), with a face of 5.063 × 5.238 Å at 90.0°. Hf and Zr fill alternate planes, which cross the film. Energies are on a 2×2 k-mesh that is shifted off Γ. Levels are on a 2×2 one with Γ, which can miss a band's edge, and so are HSE06's energies, as differences from r²SCAN+rVV10's. One-shot HSE06 is HSE06's energy and levels on r²SCAN+rVV10's orbitals, without self-consistency. There is no vibrational energy, substrate or electrode. The learned potential PET-MAD, with an electrostatic term of ours, relaxed 681 arrangements of a face on 1 cut of the crystal, with the inside held, and then 43 whole films. It also relaxed 11 starts made from the forms that like films take at another thickness or strain, in a smaller cell or in a like compound, or from its own with Hf and Zr exchanged. This film comes from such a start. With steps from PET-MAD, r²SCAN+rVV10 relaxed 5 structures, and this is the lowest that keeps the phase. The others ended +0.02, +0.06, +0.09 and +0.14 eV from it. No larger cell was searched, and no other phase unless this film or a like one fell into it. Every atom was free, with no symmetry. The other functionals' values are single points on that structure and on its crystal's. By our own marks, a film keeps its phase if at most a twentieth of its middle layers' bonds break, as few are new, and as vectors they lie within 0.35 Å of the crystal's on average. A bond that moves by over 1.2 Å counts as broken.", "known_errors": ["We have no measured energy for this sort of ending.", "The crystals' ionisation energies in HSE06, one-shot or self-consistent, against 9 from photoemission on oxides and GaN: 7% off on average (our mark is 10%), and 3 are too large in size; the changes between them are 71% off (mark 50%), and 24 of 27 go the right way. This missed our marks.", "A search with twice the effort, from another seed, found a lower form, by over 0.02 J/m², in 3 of 34 films with an ending or moved ions that keep their phase. The largest gain was 0.09 J/m², or 8% of their mean surface energy.", "The records give the forms so found, but a film with no such start may have missed as much.", "In PBEsol, Quantum ESPRESSO's energies for each area differ from VASP's by 1.1% on average, in 82 of our bare films.", "On average over the 306 of our bare Hf0.5Zr0.5O2 films that had both, one-shot HSE06 differs from self-consistent HSE06 by 0.2% in the energy for each area, +0.05 eV (+0.6%) in the ionisation energy and +0.13 eV (+2.4%) in the gap."], "doubts": ["Some of these results are doubtful; see the notes after them."], "thickness_at_the_crystal's_density_nm": 1.5, "r²SCAN+rVV10_phase": "Of the 40 bonds that its middle has as cut, it has broken 0, and it has made 0 new. As vectors they lie 0.07 Å from the crystal's. The coordination there is 6.8. So it keeps its phase.", "energies": {"about": "The film's energy over that of its crystal and the gases, for the area of its two faces, so it's their mean. The cell takes up 4 NH3 and gives off 6 H2O, as free molecules at 0 K.", "surface_energy_J_per_m2": {"r²SCAN+rVV10": 5.356, "r²SCAN": 5.043, "PBEsol": 4.585, "LDA": 5.066, "one-shot HSE06": 4.609, "HSE06": 4.605, "spread_as_percent_of_the_main_value": 14}, "the_compound's_usual_phase": "monoclinic (P2₁/c)", "the_film's_energy_over_that_phase's_crystal_and_the_gases_meV_per_cation": {"r²SCAN+rVV10": 1499.4, "r²SCAN": 1432.4, "PBEsol": 1305.9, "LDA": 1424.6, "one-shot HSE06": 1326.6, "HSE06": 1326.1}, "its_own_crystal's_part_of_that_meV_per_cation": {"r²SCAN+rVV10": 21.6, "r²SCAN": 40.9, "PBEsol": 40.9, "LDA": 26.8, "one-shot HSE06": 54.8, "HSE06": 55.4}, "coverage": "3.77 × (3 O replaced by 2 N) per nm²", "energy_of_the_change_from_the_bare_film_eV": {"for": "each (3 O replaced by 2 N)", "r²SCAN+rVV10": 5.169, "r²SCAN": 5.062, "PBEsol": 4.562, "LDA": 4.991, "one-shot HSE06": 4.572, "HSE06": 4.573, "methods_agree_on_the_sign": "yes"}}, "r²SCAN+rVV10_stress": {"about": "The film's stress beyond its crystal's, as the mean of its two faces. It's positive where a face would shrink, and x is along the cell's first axis."}, "levels_eV": {"about_the_edges": "Against the vacuum beside each face. The film's own edges are its last filled and first empty levels, wherever in the film they lie. The crystal's edges are those of the bulk, placed by the mean potential at the middle layers' cations, so they leave out surface states and confinement.", "the_film's_own_edges": {"r²SCAN+rVV10": {"top": {"ionisation_energy": 6.52, "electron_affinity": 4.05}, "bottom": {"ionisation_energy": 5.17, "electron_affinity": 2.7}, "gap": 2.46}, "one-shot HSE06": {"top": {"ionisation_energy": 7.11, "electron_affinity": 3.76}, "bottom": {"ionisation_energy": 5.76, "electron_affinity": 2.41}, "gap": 3.34}, "HSE06": {"top": {"ionisation_energy": 7.09, "electron_affinity": 3.86}, "bottom": {"ionisation_energy": 5.63, "electron_affinity": 2.4}, "gap": 3.23}}, "the_crystal's_edges": {"r²SCAN+rVV10": {"top": {"ionisation_energy": 7.5, "electron_affinity": 3.02}, "bottom": {"ionisation_energy": 6.15, "electron_affinity": 1.68}, "gap": 4.48}, "one-shot HSE06": {"top": {"ionisation_energy": 8.26, "electron_affinity": 2.55}, "bottom": {"ionisation_energy": 6.91, "electron_affinity": 1.2}, "gap": 5.71}, "HSE06": {"top": {"ionisation_energy": 8.22, "electron_affinity": 2.6}, "bottom": {"ionisation_energy": 6.76, "electron_affinity": 1.15}, "gap": 5.62}}, "change_in_the_crystal's_ionisation_energy_from_the_bare_film_as_the_faces'_mean": {"r²SCAN+rVV10": -1.01, "one-shot HSE06": -1.01, "HSE06": -1.1, "methods_agree_on_the_sign": "yes"}}, "r²SCAN+rVV10_structure": {"about": "Coordinations are Hoppe's effective ones, with their weighted bond lengths. An anion's charge is Bader's, with its hydrogens'. A face's anions are those down to 1.2 Å under its outer layer of cations.", "space_group_within_0.05_A": "P1", "its_cut_leaves_two_like_faces": true, "the_crystal": {"coordination": 6.9, "bond_A": 2.141, "bader_charge_e": 2.67, "anions": ["8 O on 3 cations at 2.11 Å, -1.33 e"]}, "layers_of_cations_from_the_top": {"coordination": [4.8, 5.8, 6.8, 6.8, 6.5, 4.8], "bond_A": [2.076, 2.122, 2.14, 2.14, 2.156, 2.042], "bader_charge_e": [2.45, 2.57, 2.67, 2.67, 2.58, 2.39]}, "spacings_between_them_A": [2.294, 2.68, 2.312, 2.689, 2.112], "their_changes_from_the_crystal's_percent": [-0.8, -0.7, 0.0, -0.4, -8.7], "each_face's_anions_and_any_foreign_ones_inside": {"top": ["2 N on 4 cations at 2.17 Å, -1.72 e", "2 O on 2 cations at 2.03 Å, -1.30 e"], "bottom": ["1 N on 4 cations at 2.12 Å, -1.67 e", "1 O on 2 cations at 2.02 Å, -1.30 e", "2 O on 4 cations at 2.19 Å, -1.37 e"], "inside": ["1 N on 4 cations at 2.08 Å, -1.56 e"]}, "cell_A": [[5.063, 0.0, 0.0], [0.0, 5.238, 0.0], [0.0, 0.0, 28.6]], "fractional_positions": {"O": "0.0043 0.2253 0.7547; 0.5026 0.7076 0.7265; 0.9856 0.2372 0.6630; 0.3755 0.6278 0.6061; 0.8680 0.8692 0.5982; 0.3741 0.1341 0.5730; 0.8814 0.3779 0.5726; 0.5037 0.7414 0.5087; 0.0121 0.7634 0.5068; 0.5000 0.2690 0.4915; 0.0094 0.2454 0.4915; 0.6437 0.8898 0.4294; 0.1346 0.6387 0.4244; 0.1482 0.1309 0.3971; 0.6456 0.3841 0.3970; 0.5134 0.2494 0.3162; 0.0150 0.2655 0.3101; 0.4999 0.7627 0.2453", "Zr": "0.7645 0.0013 0.7155; 0.7450 0.5131 0.6344; 0.7517 0.0346 0.5390; 0.7597 0.5375 0.4590; 0.7711 0.0338 0.3666; 0.7251 0.5564 0.2909", "Hf": "0.2215 0.4414 0.7125; 0.2270 0.9718 0.6332; 0.2511 0.4697 0.5411; 0.2630 0.9711 0.4594; 0.2466 0.4767 0.3639; 0.2856 0.9610 0.2918", "N": "0.9952 0.7286 0.6813; 0.4888 0.2067 0.6755; 0.5050 0.7597 0.3376; 0.0057 0.7555 0.3242"}}, "notes_on_the_results": {"doubts": ["The bare film that its change counts from is only metastable, 0.36 J/m² over one that has left the phase, in r²SCAN+rVV10."]}, "run_times": ["a crystal's r²SCAN+rVV10 relaxation in VASP, with steps from PET-MAD, 2 runs (12 to 24 atoms): 255 to 776 s each on 16 vCPUs (AMD EPYC).", "a search of the faces with the learned potential PET-MAD, 5 runs (34 to 36 atoms): 137 to 220 s each on 16 vCPUs (AMD EPYC, Intel Xeon).", "a film's r²SCAN+rVV10 relaxation in VASP, with steps from PET-MAD, 9 runs (34 to 36 atoms): 287 to 788 s each on 16 vCPUs (AMD EPYC, Intel Xeon).", "relaxations with the learned potential PET-MAD, 10 runs (34 to 36 atoms): 20 to 100 s each on 8 vCPUs (AMD EPYC, Intel Xeon).", "a film's single points in VASP, in r²SCAN+rVV10, r²SCAN, PBEsol and the LDA, with Bader's charges by critic2, 2 runs (34 to 36 atoms): 429 to 619 s each on 16 vCPUs (AMD EPYC, Intel Xeon).", "a film's one-shot HSE06 single point in VASP, after one in r²SCAN+rVV10, 2 runs (34 to 36 atoms): 277 to 341 s each on 16 vCPUs (Intel Xeon).", "a film's HSE06 single point in VASP, after one in r²SCAN+rVV10, 2 runs (34 to 36 atoms): 1,698 to 1,711 s each on 32 vCPUs (Intel Xeon).", "a crystal's single points in VASP, in r²SCAN+rVV10, r²SCAN, PBEsol and the LDA, with Bader's charges by critic2 (24 atoms): 262 s on 8 vCPUs (Intel Xeon).", "a crystal's one-shot HSE06 single point in VASP, after one in r²SCAN+rVV10, 2 runs (24 atoms): 183 to 281 s each on 16 vCPUs (AMD EPYC, Intel Xeon).", "a crystal's HSE06 single point in VASP, after one in r²SCAN+rVV10, 3 runs (12 to 24 atoms): 929 to 4,930 s each on 32 vCPUs (AMD EPYC).", "a crystal's single points in VASP, in r²SCAN+rVV10, r²SCAN, PBEsol and the LDA, with Bader's charges by critic2, 2 runs (12 to 24 atoms): 322 to 505 s each on 16 vCPUs (AMD EPYC).", "a crystal's one-shot HSE06 single point in VASP, after one in r²SCAN+rVV10 (12 atoms): 210 s on 8 vCPUs (AMD EPYC).", "a molecule's r²SCAN+rVV10 relaxation in VASP, and its single points in the other functionals, 2 runs (3 to 4 atoms): 344 to 457 s each on 16 vCPUs (AMD EPYC, Intel Xeon)."]}